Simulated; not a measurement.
{"formula": "TlPbVBr6", "space_group": "P312", "property": "magnetocrystalline anisotropy and orbital moments", "method": {"name": "r²SCAN with spin–orbit coupling, in the projected form, by second variation", "program": "dft", "known_error": "Our tests hardly cover such a crystal, and so don't give its error. r²SCAN has no unique form for spins that can tilt. On 60 random magnets with small cells, in the DFT code but with older PAW data and coarser k-meshes, the spin–orbit part in its multicollinear form, which we trust less, differed from the projected form's by a median of 21%, and had the other sign for 6. In the projected form, second variation came within 10% of self-consistent runs for 56 of the 58 of those that had both."}, "notes": ["These values belong to the calculated collinear order, which may well not be the real one, and another order would have others.", "With so heavy an element, second variation can be a third off a self-consistent result.", "None of the insulators with first-row d³ or high-spin d⁵ ions that we set against measurement had a measured anisotropy over 0.3 meV per magnetic atom. Where the calculated one was larger, PBE and r²SCAN have differed by as much as a factor of two or three.", "The anisotropy is for 0 K, and includes the dipolar energy. We haven't tested the orbital moments against measurements.", "The remaining notes are on the crystal's structure and ground state.", "In our tests on five chlorides and bromides, the gap in r²SCAN with a U was up to 1.5 eV too narrow.", "r²SCAN+U+rVV10 can choose the wrong magnetic order, or give one to a crystal that really has none."], "caution": "Some of these results are doubtful; see the notes after them.", "structure": {"cell": {"a": 7.319, "c": 6.652}, "sites": [["Tl", "1a", 0, 0, 0], ["Pb", "1d", "1/3", "2/3", 0.5], ["V", "1f", "2/3", "1/3", 0.5], ["Br", "6l", 0.3883, 0.0457, 0.7268]], "relaxed_in": "r²SCAN+U+rVV10 (U = 1 eV on V)", "starting_structure": "a calculated one from the Alexandria database"}, "values": {"anisotropy_constant_MJ_per_m3": -0.19, "anisotropy_energy_meV_per_magnetic_atom": -0.36, "easy_plane_at_right_angles_to": "c", "direction_is_clear_of_the_known_error": null, "spin_magnetisation_T": 0.08, "orbital_moments_μB": {"spins along c": {"V": 0.002, "Br": 0.002}, "spins along [1 −1 0]": {"V": -0.039, "Br": 0.002}}}, "ground_state": {"method": "r²SCAN+U+rVV10", "program": "dft", "energy_above_hull_meV_per_atom": 63, "magnetic_order": "ferromagnetic", "kind_of_order_is_decided_in_this_method": false}, "notes_on_the_results": {"notes": ["These values may be far off, even in sign, since it is an insulator whose V has 2 of one spin's d orbitals, and none of the other's, over 80% full.", "Spin–orbit coupling is added to the collinear state by second variation. In r²SCAN the spin moments within atomic spheres are V 1.84 μB. This calculation leaves out the U, so its moments and gap differ from the ground state's. Without spin–orbit coupling, and on a rough k-mesh, the gap is about 0.6 eV.", "The spins come out lying in the plane at right angles to c. Along c they cost 0.361 meV per magnetic atom more, so K = −0.187 MJ/m³, to within about 0.004 from the k-points and their smearing.", "In meV per magnetic atom, the energy along [1 −1 0] less that along c is made of −0.361 from spin–orbit coupling in second variation and +0.000 from the dipolar fields between the atoms (without a sample's shape). Half the change in each element's spin–orbit energy is Tl −0.007, Pb +0.021, V −0.230, Br −0.131. That splits what two elements cause together equally between them, and would add up to the first part if second order were exact.", "Orbital moments are means over a site's atoms, projected on orthogonalised (Löwdin) atomic orbitals, in second variation, and positive where parallel to the atom's spin.", "The anisotropy field 2|K|/M would be 6.2 T, but no field, magnetic hardness or energy product is given as a value where μ₀M is under 0.2 T.", "The dipolar part is summed over the spin density of the run without spin–orbit coupling. It leaves out each atom's field on itself, taking an atom to be all the points that lie nearest to it. With touching spheres as the atoms, it would be −0.001 meV per magnetic atom, in place of +0.000.", "In its projected form, r²SCAN sees the spin density only along the direction that is being tested, so a tilt of the spins away from that direction has no exchange field.", "The finest k-mesh has 512 points, with a smearing of 0.05 eV. The directions are compared by their free energies at that smearing. The PAW data and the cutoff, of 429 eV, are the defaults of the DFT code.", "The remaining notes are on the crystal's structure and ground state.", "The magnetic order is undecided, since the lowest states are too close to rank with confidence.", "The gap depends on the order: in r²SCAN+U+rVV10 and on the same k-points, another state, with opposed spins and no net moment, has a gap that is 0.13 eV wider."]}, "run_times": {"this_property": ["r²SCAN single point (9 atoms, 4×4×4 k-mesh, spin-polarised): 28 s on 4 vCPUs (Intel Xeon).", "NumPy and SciPy, dipolar sum over the spin density: 13 s on 4 vCPUs (Intel Xeon).", "r²SCAN single point with force-theorem magnetic anisotropy, continued from the converged state (9 atoms, 4×4×4 k-mesh, 8×8×8 k-mesh for the non-self-consistent bands, spin-polarised): 2.3 min on 4 vCPUs (Intel Xeon).", "Together these used 12 vCPU-minutes."]}}